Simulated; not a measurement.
{"property": "energy of a planar fault", "host": "BN", "host_structure": "zinc-blende", "fault": "coherent twin boundary on (1 1 1)", "condition": "−2% of biaxial strain", "series": ["The coherent twin boundary on (1 1 1) in zinc-blende BN, by biaxial strain"], "definition": "The energy is the excess over the perfect crystal, for each unit of the fault's area. The twin is a rotated one, which keeps the crystal's polarity. The strain lies in the fault's plane, and the crystal is free along the normal.", "method": "r²SCAN, with plane waves and PAW, in a periodic cell of 68 atoms with no vacuum, and two boundaries in its 71 Å. The stacking defines the structure, so none was searched for. The atoms and the cell relaxed along the normal, keeping the threefold symmetry. The plane waves faded out smoothly about a cutoff of 510 eV, with Gaussian smearing of 0.01 eV, and energies are taken to zero width. It was relaxed on 11×11×1 k-points, and its energy is on 18×18×1. The DFT code's search for lower electronic states ran on each final structure, and included magnetic ones. HSE06, PBEsol and LDA repeated it as single points on r²SCAN's structures, at 480, 480 and 480 eV. The structures were scaled by 0.999 for PBEsol and 0.992 for LDA, which brings the pure host to that functional's own volume. HSE06 took the coarser mesh, and its energies add r²SCAN's change from that to the finer one. TASK gave band edges alone. There is no spin–orbit coupling, and no vibration or temperature. Neighbours are listed out to 1.91 Å, or to 1.22 times the nearest one's distance if that is more.", "known_errors": "Against measured intrinsic, I2 and single Shockley faults in 20 semiconductors, the median error was 10% (6 mJ/m²) in r²SCAN, 11% in HSE06, 18% in PBEsol and 29% in LDA. r²SCAN missed by a factor of 1.7 to 4.6 in ZnO, where it was low, and in GaN, InN, BeO, ZnS and ZnSe, where it was high. Other stackings' energies weren't checked. Cells half as long again moved 14 faults' energies by 1.2 mJ/m² (0.5%) on average, and at most by 9 (2.5%). The effect of strain or of carriers hasn't been checked against measurements.", "fault_energy_mJ_per_m2": {"r2SCAN": 64.9, "HSE06": 66.6, "PBEsol": 47.8, "LDA": 53.1}, "agreement": "The methods agree on the sign. They span 18.8, or 32% of their mean size.", "band_edges": {"about": "These are one-electron levels of the repeated cell, with no exciton. Each shift is from the perfect crystal's edge, aligned by the atoms' potentials midway between faults, and a narrowing over the gap means that the bands overlap. r²SCAN looked for the edges at the crystal's valleys and along lines of the plane's zone, and the other functionals took its best k-points, which are in the cell's first two reciprocal vectors. A share is a level's within 4 Å of a fault's middle, where 24% of the atoms lie. A level that the fault binds weakly or repels depends on the faults' spacing, and on the field that their steps of potential leave between them. A shift away from the gap comes from the repetition, and a lone fault has none. Against 12 measured falls of an exciton's energy at stacking faults, HSE06's narrowing had a median error of 23% (0.03 eV). It was within 15% for six of seven faults in 4H-SiC and 78% too large for the (4,1) fault, and 31 to 52% too small in GaN, ZnO and GaAs. Other boundaries' levels weren't checked. Cells half as long again moved five narrowings by 0.02 eV (14%) on average, and more than doubled 3C-SiC's, which is polar.", "HSE06": {"perfect_gap_eV": 5.782, "narrowing_eV": -0.048, "last_filled_level": {"shift_eV": 0.014, "share_near_a_fault": 0.38, "k_in_the_plane": [0.0, 0.0]}, "first_empty_level": {"shift_eV": 0.062, "share_near_a_fault": 0.06, "k_in_the_plane": [0.5, 0.0]}}, "r2SCAN": {"perfect_gap_eV": 4.979, "narrowing_eV": -0.048, "last_filled_level": {"shift_eV": 0.013, "share_near_a_fault": 0.37, "k_in_the_plane": [0.0, 0.0]}, "first_empty_level": {"shift_eV": 0.061, "share_near_a_fault": 0.06, "k_in_the_plane": [0.5, 0.0]}}, "TASK": {"perfect_gap_eV": 5.398, "narrowing_eV": -0.05, "last_filled_level": {"shift_eV": 0.014, "share_near_a_fault": 0.37, "k_in_the_plane": [0.0, 0.0]}, "first_empty_level": {"shift_eV": 0.064, "share_near_a_fault": 0.06, "k_in_the_plane": [0.5, 0.0]}}, "agreement_on_the_narrowing": "The methods agree on the sign. They span 0.002, or 4% of their mean size."}, "rise_in_an_electron's_potential_energy_across_the_fault_towards_the_cation_face_eV": {"r2SCAN": 0.027, "HSE06": 0.03, "PBEsol": 0.024, "LDA": 0.02}, "at_the_fault_r2SCAN": {"energy_for_each_cell_of_the_plane_meV": 22.0, "area_of_that_cell_ang2": 5.42, "on_the_coarser_mesh_mJ_per_m2": 64.9, "expansion_along_the_normal_ang": 0.017, "layers_by_cubic_or_hexagonal_stacking": "cccccccchcccccccccccccccchcccccccc", "nearest_inequivalent_atoms": [{"element": "B", "height_ang": -4.97, "stacking": "cubic", "neighbours_ang": "3 N at 1.536, 1 N at 1.566", "bader_charge_e": 2.28}, {"element": "N", "height_ang": -3.41, "stacking": "cubic", "neighbours_ang": "3 B at 1.536, 1 B at 1.566", "bader_charge_e": -2.28}, {"element": "B", "height_ang": -2.88, "stacking": "cubic", "neighbours_ang": "3 N at 1.536, 1 N at 1.566", "bader_charge_e": 2.28}, {"element": "N", "height_ang": -1.32, "stacking": "cubic", "neighbours_ang": "3 B at 1.538, 1 B at 1.566", "bader_charge_e": -2.28}, {"element": "B", "height_ang": -0.79, "stacking": "hexagonal", "neighbours_ang": "3 N at 1.538, 1 N at 1.578", "bader_charge_e": 2.27}, {"element": "N", "height_ang": 0.79, "stacking": "hexagonal", "neighbours_ang": "3 B at 1.537, 1 B at 1.578", "bader_charge_e": -2.27}, {"element": "B", "height_ang": 1.32, "stacking": "cubic", "neighbours_ang": "3 N at 1.537, 1 N at 1.565", "bader_charge_e": 2.28}, {"element": "N", "height_ang": 2.88, "stacking": "cubic", "neighbours_ang": "3 B at 1.536, 1 B at 1.565", "bader_charge_e": -2.28}, {"element": "B", "height_ang": 3.41, "stacking": "cubic", "neighbours_ang": "3 N at 1.536, 1 N at 1.566", "bader_charge_e": 2.28}, {"element": "N", "height_ang": 4.97, "stacking": "cubic", "neighbours_ang": "3 B at 1.536, 1 B at 1.566", "bader_charge_e": -2.28}]}, "perfect_crystal_r2SCAN": {"space_group": "F-43m (216)", "unstrained_cell_to_which_the_indices_refer": {"a_ang": 3.61, "b_ang": 3.61, "c_ang": 3.61, "alpha": 90.0, "beta": 90.0, "gamma": 90.0}, "bulk_modulus_at_fixed_shape_and_sites_GPa": 391, "unstrained_gap_eV": 5.0, "stress_xx_yy_zz_GPa_tension_positive": [-23.8, -23.8, 0.0], "atoms": [{"element": "N", "neighbours_ang": "3 B at 1.536, 1 B at 1.566", "bader_charge_e": -2.28}, {"element": "B", "neighbours_ang": "3 N at 1.536, 1 N at 1.566", "bader_charge_e": 2.28}]}, "structure_r2SCAN": {"space_group": "P6_3mc (186)", "cell_ang": [[2.501, 0.0, 0.0], [1.251, 2.166, 0.0], [0.0, 0.0, 71.114]], "atoms_ang": ["B 0.000 0.000 -0.017", "N 0.000 0.000 1.550", "B 2.501 1.444 2.074", "N 2.501 1.444 3.640", "B 1.251 0.722 4.164", "N 1.251 0.722 5.731", "B 0.000 0.000 6.255", "N 0.000 0.000 7.821", "B 2.501 1.444 8.346", "N 2.501 1.444 9.912", "B 1.251 0.722 10.436", "N 1.251 0.722 12.003", "B 0.000 0.000 12.527", "N 0.000 0.000 14.093", "B 2.501 1.444 14.617", "N 2.501 1.444 16.183", "B 1.251 0.722 16.711", "N 1.251 0.722 18.289", "B 2.501 1.444 18.816", "N 2.501 1.444 20.381", "B 0.000 0.000 20.906", "N 0.000 0.000 22.472", "B 1.251 0.722 22.996", "N 1.251 0.722 24.563", "B 2.501 1.444 25.087", "N 2.501 1.444 26.653", "B 0.000 0.000 27.178", "N 0.000 0.000 28.744", "B 1.251 0.722 29.268", "N 1.251 0.722 30.835", "B 2.501 1.444 31.359", "N 2.501 1.444 32.925", "B 0.000 0.000 33.449", "N 0.000 0.000 35.016", "B 1.251 0.722 35.540", "N 1.251 0.722 37.106", "B 2.501 1.444 37.631", "N 2.501 1.444 39.197", "B 0.000 0.000 39.721", "N 0.000 0.000 41.288", "B 1.251 0.722 41.812", "N 1.251 0.722 43.378", "B 2.501 1.444 43.903", "N 2.501 1.444 45.469", "B 0.000 0.000 45.993", "N 0.000 0.000 47.559", "B 1.251 0.722 48.084", "N 1.251 0.722 49.650", "B 2.501 1.444 50.174", "N 2.501 1.444 51.740", "B 0.000 0.000 52.268", "N 0.000 0.000 53.846", "B 2.501 1.444 54.373", "N 2.501 1.444 55.938", "B 1.251 0.722 56.463", "N 1.251 0.722 58.029", "B 0.000 0.000 58.553", "N 0.000 0.000 60.119", "B 2.501 1.444 60.644", "N 2.501 1.444 62.210", "B 1.251 0.722 62.734", "N 1.251 0.722 64.301", "B 0.000 0.000 64.825", "N 0.000 0.000 66.391", "B 2.501 1.444 66.916", "N 2.501 1.444 68.482", "B 1.251 0.722 69.006", "N 1.251 0.722 70.573"]}, "run_times": ["r²SCAN relaxation of the perfect crystal, in the DFT code (2 atoms): 6 s on 8 vCPUs (AMD EPYC).", "r²SCAN relaxation of a fault, with single points of it and of the perfect crystal, in the DFT code (68 atoms): 293 s on 16 vCPUs (AMD EPYC 9R45).", "HSE06 single points on r²SCAN's structures, in the DFT code (68 atoms): 792 s on 16 vCPUs (AMD EPYC).", "PBEsol search for the perfect crystal's volume, in the DFT code (2 atoms): 4 s on 8 vCPUs (AMD EPYC).", "PBEsol single points on r²SCAN's structures, in the DFT code (68 atoms): 325 s on 16 vCPUs (AMD EPYC 9755).", "LDA search for the perfect crystal's volume, in the DFT code (2 atoms): 3 s on 8 vCPUs (AMD EPYC).", "LDA single points on r²SCAN's structures, in the DFT code (68 atoms): 306 s on 16 vCPUs (Intel Xeon).", "TASK single points on r²SCAN's structures, in the DFT code (68 atoms): 221 s on 16 vCPUs (AMD EPYC)."]}